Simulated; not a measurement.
{"formula": "Ga3Bi", "space_group": "P4mm", "property": "Bader charges", "method": {"name": "r²SCAN, with Bader's analysis of the density", "program": "our DFT code", "known_error": "In our tests on over 100 crystals, our DFT code's and VASP's mean charges of an element differed by 0.01 e in the median, and by about 0.3 e at most, in perchlorates, where our DFT code's match a calculation with all the electrons."}, "notes": ["A Bader charge is not an oxidation state: in a salt it's usually smaller, and in an alloy it also counts how the atoms share the space.", "Our own script averages the atoms' charges, and gives any maximum of the density on a bond between two like atoms of a non-metal or metalloid to those atoms.", "Electrons between the atoms, as in an electride, count as an atom's unless the density has a maximum there.", "The values leave out spin–orbit coupling."], "structure": {"cell": {"a": 3.932, "c": 5.858}, "sites": [["Ga", "1a", 0, 0, 0], ["Ga", "2c", 0.5, 0, 0.3213], ["Bi", "1b", 0.5, 0.5, 0.705]], "relaxed_in": "r²SCAN", "starting_structure": "a calculated one from the Alexandria database"}, "values": {"mean_charges_e": {"Ga": -0.01, "Bi": 0.04}, "mean_basin_volumes_Å3": {"Ga": 20.0, "Bi": 30.6}}, "ground_state": {"method": "r²SCAN", "program": "our DFT code", "energy_above_hull_meV_per_atom": 165, "magnetic_order": "none"}, "run_times": {"this_property": ["Our DFT code, r²SCAN single point with Bader charges (4 atoms, 2,304 k-points): 47 s on 4 vCPUs (Intel Xeon)."]}}